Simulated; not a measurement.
{"material": "amorphous SiO₂/largely crystalline HfO₂ with an oxide layer of 75% Al and 25% Eu", "family": "dipole layers between amorphous silica and largely crystalline hafnia", "design": {"dopant": "Eu", "codopant": "Al", "share": 75}, "added_cations_1e14_per_cm2": {"Al": 5.44, "Eu": 1.81}, "method": "Learned potentials made this structure. NEP89 quenched the two films, and PET-MAD relaxed them, and then, with every mass set to 25 u, melted the middle of the stack at 5000 K, held it at 3200 K for 4.5 ps, cooled it to 1400 K in 9 ps and then to 100 K, and relaxed it. r²SCAN in VASP at 420 eV (PAW, Γ point, dipole correction) then relaxed it for up to 12 steps, towards 0.12 eV/Å. Atoms tagged 0 stayed where the potentials put them, and those tagged 2 moved as one body. A threshold shift is the vacuum step of a blank, which is the same stack with a layer of HfO₂, less this stack's. The learned potential is poor for open 4f shells, so it melted Y in place of Eu, and only the DFT relaxation tells the two apart. There Eu is trivalent, with its 4f electrons held in the core, so their levels are left out of the gap. Our DFT code has no PAW file of Eu, Gd or Yb with 4f in the core, so VASP calculated these cells. The undoped ones are our DFT code's.", "check_against_measurements": "This method missed its check: for six elements, differences between mean shifts were 0.32 V off, where 0.25 was allowed and predicting no change gives 0.44. That supports a large change's direction, and not its size. The other quantities are unchecked. Measured with Al alone, in other stacks: +40 mV for each 10¹⁴/cm² (Suarez-Segovia et al., IEEE Electron Device Letters), and +0.12 V for 0.56 nm of its oxide (Zheng et al., IEEE Transactions on Electron Devices, 2022). No measured shift was compared for Eu.", "limits": "There is no silicon channel, gate metal or fixed charge, and the layer was put at the interface by hand. The potentials have no explicit long-range electrostatics. PET-MAD's energies favour large dipoles more than r²SCAN's do, so it probably exaggerates differences between layers. The slab's free faces can set its gap. The melt's height is fixed by an assumed volume for each oxide, which the added thickness mostly repeats.", "note": "This is one small glass. Its step scatters from glass to glass by 0.6 to 1.2 V, depending on the layer, so only the mean of many is a prediction. A state's shares are of its weight inside VASP's PAW spheres, and another division would give other shares.", "zero_of_the_shifts": "The blank only adds HfO₂ to HfO₂, which should shift nothing, yet its vacuum step lies 0.26 ± 0.05 V from that of the stack with no layer, for an unknown cause. So the zero of these shifts is unsure by about that much, and those from the blank were mostly more negative than the measured ones.", "threshold_shift_of_all_cells_V": {"mean": 0.061, "standard_error": 0.088, "cells": 125, "mean_from_the_stack_with_no_layer": 0.329}, "r2SCAN": {"vacuum_step_hafnia_less_silica_eV": 0.691, "slab_gap_eV": 3.132, "highest_filled_state_shares": {"O": 0.89, "Si": 0.0, "Hf": 0.01, "Al": 0.01, "Eu": 0.09}, "lowest_empty_state_shares": {"O": 0.58, "Si": 0.37, "Hf": 0.04, "Al": 0.0, "Eu": 0.01}, "threshold_shift_V": -1.745, "largest_force_left_eV_per_angstrom": 0.093, "dopants": {"Al": {"effective_coordination_number": 3.89, "oxygen_bond_angstrom": 1.767, "share_of_its_oxygens_on_Si": 0.06, "share_of_its_oxygens_on_Hf": 0.78}, "Eu": {"effective_coordination_number": 5.55, "oxygen_bond_angstrom": 2.29, "share_of_its_oxygens_on_Si": 0.0, "share_of_its_oxygens_on_Hf": 0.82}}, "Si_O_Si_bridges": 48, "oxygens_on_one_Si": 0, "O_O_bonds": 0}, "structure_from_the_learned_potentials": {"cell_angstrom": [10.5, 10.5, 29.0], "elements": "O Si O O O Si Si Si Si O O Si O O Si O O Si O O O Si O O O O O Si Si Si O O O O O Si O Si O Si O O O Si Si O O O Si Si O O Si O Si O O O O O O Si O O Si O O O O O O Si Hf O O Hf O Hf O Hf O O Hf O Hf O O O O O Hf Hf Hf O O Hf O O O Hf O Hf O Hf O O O O Hf Hf Hf Hf O Hf O O O Hf O O O O O Hf O Hf O O O O Hf O O O O Hf O O O O O Hf O O O Al O Al Al Al Al O O O Eu Al O Eu O O O O O O", "tags": "00010110100001111010110111100011010001011100000110011110100001100101011122221121112222111111222122112222111122111222211221212211111221112122221111111111111111111111", "positions_angstrom": [[9.705, 2.914, 5.391], [5.353, 4.503, 6.802], [2.316, 9.972, 5.916], [6.13, 3.706, 10.705], [0.91, 6.389, 7.732], [9.128, 6.265, 11.905], [5.239, 10.457, 11.812], [0.956, 6.766, 6.133], [1.545, 7.067, 11.774], [6.154, 0.969, 7.998], [7.594, 1.298, 5.829], [10.492, 2.656, 8.542], [0.578, 3.699, 7.446], [7.606, 8.654, 10.365], [4.921, 2.678, 11.008], [1.611, 7.286, 10.177], [2.154, 10.056, 10.311], [9.18, 1.547, 6.168], [5.269, 10.09, 10.224], [6.654, 5.392, 6.423], [1.044, 3.652, 11.798], [2.232, 10.004, 11.921], [1.204, 1.643, 8.92], [0.96, 0.344, 12.491], [8.927, 5.99, 16.336], [5.552, 1.546, 11.998], [9.086, 4.65, 12.101], [7.882, 5.614, 7.428], [3.874, 9.891, 6.453], [2.011, 6.292, 8.917], [0.085, 6.786, 12.337], [6.381, 6.286, 10.059], [5.508, 2.968, 6.285], [2.488, 5.8, 12.197], [10.183, 0.298, 5.818], [0.75, 9.684, 6.381], [4.953, 0.424, 5.75], [7.7, 7.194, 9.678], [9.308, 1.839, 7.766], [2.372, 4.41, 11.29], [10.122, 0.084, 10.26], [3.661, 3.504, 11.606], [0.666, 5.363, 5.309], [6.073, 1.426, 6.432], [3.725, 6.947, 6.615], [9.153, 5.271, 6.584], [5.13, 4.514, 8.423], [2.232, 4.869, 9.718], [9.964, 3.436, 11.465], [10.303, 4.247, 6.125], [4.221, 5.457, 6.158], [9.888, 3.37, 9.851], [0.96, 0.092, 9.328], [8.877, 9.906, 12.402], [6.313, 4.75, 9.505], [3.804, 10.355, 8.017], [9.469, 2.003, 12.05], [2.442, 7.147, 5.679], [4.506, 8.368, 6.378], [0.769, 9.697, 8.015], [0.193, 8.203, 5.916], [7.726, 8.835, 11.99], [6.318, 9.472, 12.53], [7.91, 7.113, 8.079], [4.909, 0.551, 8.966], [2.034, 8.455, 12.559], [7.689, 4.542, 8.649], [4.374, 1.922, 9.676], [3.37, 6.848, 8.211], [3.726, 10.318, 12.409], [9.022, 6.493, 10.306], [9.945, 0.471, 11.83], [0.962, 6.465, 23.252], [0.953, 2.462, 21.684], [0.961, 4.988, 21.868], [4.46, 1.211, 23.264], [9.831, 1.082, 19.505], [2.107, 5.473, 15.289], [2.711, 5.314, 23.684], [0.976, 2.196, 19.535], [4.273, 3.282, 18.058], [9.843, 1.714, 15.169], [6.209, 3.874, 22.158], [6.211, 0.062, 23.691], [0.958, 1.207, 23.264], [7.957, 10.241, 21.87], [6.17, 8.449, 19.883], [8.299, 8.514, 17.652], [2.732, 9.001, 19.921], [0.925, 7.264, 14.906], [8.136, 2.078, 19.568], [4.628, 1.996, 19.557], [7.96, 6.463, 23.255], [4.456, 7.711, 21.677], [0.96, 10.243, 21.863], [0.921, 7.873, 19.541], [2.708, 2.504, 23.639], [7.955, 2.464, 21.679], [3.718, 4.986, 16.31], [1.182, 1.589, 15.489], [6.212, 7.754, 23.632], [7.959, 1.212, 23.262], [4.46, 10.239, 21.875], [2.71, 3.872, 22.163], [6.202, 3.61, 19.99], [1.093, 8.768, 17.706], [1.435, 1.142, 17.412], [1.259, 5.812, 16.983], [6.209, 9.126, 22.16], [9.709, 9.128, 22.149], [7.478, 9.076, 15.996], [2.775, 4.795, 18.41], [2.002, 10.205, 15.028], [4.46, 6.458, 23.259], [2.703, 7.756, 23.629], [9.702, 2.508, 23.64], [7.955, 7.714, 21.67], [2.666, 10.184, 18.098], [2.402, 6.468, 19.482], [9.711, 5.319, 23.682], [4.459, 4.987, 21.869], [5.431, 2.28, 15.67], [9.71, 7.759, 23.619], [4.323, 7.629, 19.499], [4.456, 2.46, 21.679], [2.708, 9.125, 22.155], [7.242, 0.511, 16.411], [2.719, 1.043, 19.654], [9.697, 8.846, 20.128], [7.664, 5.864, 19.105], [8.068, 7.753, 19.493], [9.711, 0.064, 23.68], [6.21, 5.312, 23.683], [10.007, 6.81, 18.675], [5.35, 9.584, 15.554], [10.178, 7.559, 16.55], [2.705, 0.062, 23.683], [4.747, 5.802, 18.931], [7.959, 4.991, 21.867], [0.962, 7.713, 21.666], [6.206, 2.505, 23.634], [9.708, 3.876, 22.163], [6.379, 1.088, 19.559], [1.714, 3.525, 14.993], [6.344, 7.236, 15.847], [6.248, 4.907, 18.806], [8.318, 2.986, 17.783], [4.952, 3.729, 16.492], [2.092, 8.534, 14.581], [4.708, 7.995, 16.006], [5.465, 0.663, 16.359], [9.19, 8.711, 15.214], [6.346, 4.668, 17.044], [1.084, 3.634, 18.156], [9.655, 4.728, 18.137], [7.252, 5.656, 15.816], [3.425, 7.437, 14.951], [7.884, 2.559, 15.652], [9.685, 3.628, 20.074], [4.406, 0.612, 17.75], [8.049, 7.322, 12.57], [4.011, 8.362, 17.626], [2.732, 3.654, 20.091], [7.355, 4.384, 14.677]]}, "structure_after_r2SCAN": {"cell_angstrom": [10.5, 10.5, 29.0], "elements": "O Si O O O Si Si Si Si O O Si O O Si O O Si O O O Si O O O O O Si Si Si O O O O O Si O Si O Si O O O Si Si O O O Si Si O O Si O Si O O O O O O Si O O Si O O O O O O Si Hf O O Hf O Hf O Hf O O Hf O Hf O O O O O Hf Hf Hf O O Hf O O O Hf O Hf O Hf O O O O Hf Hf Hf Hf O Hf O O O Hf O O O O O Hf O Hf O O O O Hf O O O O Hf O O O O O Hf O O O Al O Al Al Al Al O O O Eu Al O Eu O O O O O O", "tags": "00010110100001111010110111100011010001011100000110011110100001100101011122221121112222111111222122112222111122111222211221212211111221112122221111111111111111111111", "positions_angstrom": [[9.705, 2.914, 5.391], [5.353, 4.503, 6.802], [2.316, 9.972, 5.916], [6.147, 3.695, 10.698], [0.91, 6.389, 7.732], [9.134, 6.24, 11.913], [5.254, 10.435, 11.804], [0.956, 6.766, 6.133], [1.552, 7.026, 11.77], [6.154, 0.969, 7.998], [7.594, 1.298, 5.829], [10.492, 2.656, 8.542], [0.578, 3.699, 7.446], [7.629, 8.647, 10.365], [4.944, 2.662, 11.008], [1.604, 7.267, 10.169], [2.158, 10.032, 10.33], [9.18, 1.547, 6.168], [5.28, 10.082, 10.207], [6.654, 5.392, 6.423], [1.07, 3.573, 11.746], [2.254, 9.938, 11.955], [1.204, 1.643, 8.92], [0.974, 0.268, 12.509], [9.068, 5.627, 16.235], [5.579, 1.522, 11.974], [9.14, 4.63, 12.103], [7.882, 5.614, 7.428], [3.874, 9.891, 6.453], [2.011, 6.292, 8.917], [0.077, 6.814, 12.31], [6.377, 6.288, 10.044], [5.508, 2.968, 6.285], [2.472, 5.74, 12.16], [10.183, 0.298, 5.818], [0.75, 9.684, 6.381], [4.953, 0.424, 5.75], [7.71, 7.19, 9.683], [9.308, 1.839, 7.766], [2.379, 4.366, 11.252], [10.133, 0.074, 10.274], [3.683, 3.494, 11.578], [0.666, 5.363, 5.309], [6.073, 1.426, 6.432], [3.725, 6.947, 6.615], [9.153, 5.271, 6.584], [5.13, 4.514, 8.423], [2.232, 4.85, 9.683], [9.977, 3.394, 11.471], [10.303, 4.247, 6.125], [4.221, 5.457, 6.158], [9.871, 3.35, 9.849], [0.972, 0.083, 9.348], [8.888, 9.866, 12.411], [6.314, 4.747, 9.511], [3.804, 10.355, 8.017], [9.487, 1.963, 12.061], [2.442, 7.147, 5.679], [4.506, 8.368, 6.378], [0.769, 9.697, 8.015], [0.193, 8.203, 5.916], [7.734, 8.806, 11.996], [6.327, 9.448, 12.51], [7.91, 7.113, 8.079], [4.909, 0.551, 8.966], [2.111, 8.369, 12.542], [7.689, 4.542, 8.649], [4.384, 1.922, 9.667], [3.37, 6.848, 8.211], [3.748, 10.298, 12.39], [9.01, 6.453, 10.306], [9.969, 0.43, 11.862], [1.169, 5.948, 23.155], [1.161, 1.946, 21.587], [1.169, 4.471, 21.771], [4.667, 0.694, 23.168], [9.986, 0.62, 19.383], [2.242, 5.151, 15.258], [2.918, 4.798, 23.587], [1.133, 1.713, 19.451], [4.471, 2.864, 17.957], [10.041, 1.371, 15.114], [6.416, 3.357, 22.061], [6.419, -0.454, 23.594], [1.165, 0.691, 23.167], [8.165, 9.725, 21.773], [6.366, 7.958, 19.8], [8.458, 8.115, 17.608], [2.926, 8.52, 19.844], [1.061, 6.954, 14.872], [8.294, 1.61, 19.484], [4.798, 1.561, 19.464], [8.167, 5.947, 23.158], [4.664, 7.195, 21.58], [1.167, 9.726, 21.766], [1.124, 7.412, 19.463], [2.916, 1.988, 23.542], [8.162, 1.948, 21.582], [3.861, 4.628, 16.244], [1.362, 1.278, 15.508], [6.419, 7.237, 23.535], [8.166, 0.696, 23.166], [4.668, 9.722, 21.778], [2.917, 3.356, 22.066], [6.4, 3.142, 19.892], [1.281, 8.334, 17.63], [1.587, 0.67, 17.387], [1.38, 5.399, 16.93], [6.417, 8.609, 22.063], [9.916, 8.612, 22.052], [7.598, 8.704, 15.987], [2.967, 4.333, 18.35], [2.15, 9.94, 14.926], [4.668, 5.942, 23.162], [2.911, 7.24, 23.532], [9.909, 1.992, 23.544], [8.163, 7.197, 21.573], [2.852, 9.744, 18.067], [2.586, 6.004, 19.383], [9.918, 4.802, 23.585], [4.666, 4.471, 21.772], [5.505, 1.902, 15.529], [9.917, 7.243, 23.522], [4.522, 7.157, 19.43], [4.664, 1.944, 21.582], [2.916, 8.608, 22.058], [7.348, 0.142, 16.311], [2.905, 0.58, 19.6], [9.908, 8.371, 20.046], [7.84, 5.415, 19.01], [8.273, 7.282, 19.436], [9.918, -0.452, 23.583], [6.417, 4.796, 23.586], [10.165, 6.414, 18.58], [5.478, 9.202, 15.463], [10.281, 7.207, 16.514], [2.912, -0.454, 23.586], [4.941, 5.348, 18.849], [8.166, 4.475, 21.77], [1.169, 7.197, 21.569], [6.414, 1.988, 23.536], [9.915, 3.359, 22.066], [6.539, 0.633, 19.45], [1.872, 3.206, 14.938], [6.484, 6.865, 15.799], [6.437, 4.442, 18.708], [8.435, 2.565, 17.722], [5.08, 3.355, 16.382], [2.218, 8.246, 14.591], [4.856, 7.622, 15.944], [5.573, 0.293, 16.237], [9.281, 8.348, 15.159], [6.512, 4.249, 16.924], [1.315, 3.144, 18.049], [9.861, 4.292, 18.038], [7.393, 5.3, 15.729], [3.545, 7.121, 14.893], [8.021, 2.214, 15.555], [9.912, 3.122, 19.981], [4.538, 0.22, 17.64], [8.027, 7.282, 12.555], [4.202, 7.955, 17.574], [2.955, 3.172, 19.992], [7.48, 4.084, 14.526]]}, "run_times": ["melt and quench of 2 cells with the learned potential PET-MAD, 64 runs (164 atoms): 3,118 to 6,490 s each on 4 vCPUs (AMD EPYC).", "r²SCAN relaxation in VASP, 128 runs (164 atoms): 824 to 10,440 s each on 16 vCPUs (AMD EPYC, Intel Xeon).", "HSE06 single point in VASP, 4 runs (164 atoms): 1,146 to 2,116 s each on 16 vCPUs (AMD EPYC)."]}